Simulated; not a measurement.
{"fragment": "AlI", "formula": "AlI", "face": "η₂-CuAl(001)", "about": "Part of a network of reactions for the thermal atomic layer deposition of CuAl on itself. The slab was cut from the crystal at rev-vdW-DF2's lattice (a = 12.064, b = 4.085, c = 6.914 Å), and is 11.3 Å thick, with its lowest 70% of atoms held and Al and Cu outermost. That cell is monoclinic, with β = 124.9°. In rev-vdW-DF2 it had the lowest surface energy of 43 endings of 6 low-index faces that aren't polar, each in its smallest cell, at chemical potentials midway between those of the film's equilibria with its two neighbouring solids. In rev-vdW-DF2's tests of this slab with Cl, CO and an adatom, a finer k-mesh than the energies' moved an energy of adsorption by up to 0.02 eV (1.6%), a wider cell (where the site was the same) by 0.01 eV (1.1%), and more held layers by 0.05 eV (3.6%), where the percentages are of those energies' mean size. The film is taken to be this form of the crystal, though it may grow in another, or be amorphous.", "method": "Plane-wave PAW DFT. rev-vdW-DF2 made the structures and vibrations, from starts that learned potentials proposed, and r²SCAN+rVV10, optB88-vdW and RPBE are single points on those structures. optB88-vdW is close kin to rev-vdW-DF2, so their agreement shows little, and RPBE has no dispersion, so it binds large fragments too weakly. A star marks what is adsorbed. Each fragment is alone in its cell on a clean face, where a film that grows is crowded and rough. Energies are electronic, with no zero-point energy unless they say so. The slab is Al60Cu55, with its lowest 80 atoms held, in a cell of 1.23 nm² by 27.5 Å, with a dipole correction. Its k-mesh is 2×2 shifted for structures and 3×3 shifted for energies, which are extrapolated from a Gaussian smearing of 0.2 eV. Each energy had a search for lower electronic states. rev-vdW-DF2's also tested for a magnet, and the other methods have spin only where it found one. Free molecules and solids were relaxed in rev-vdW-DF2 too, in cells and meshes of their own, and each method has one cutoff for them and the slab. Atoms count as bonded within 1.22 times the sum of their covalent radii plus 0.1 Å, and hollows of different stacking aren't told apart. Wavenumbers are with the slab held still, so by the reduced mass the stretch of a bond to one of its atoms is too low, by up to about half where that atom is much the lighter.", "search": "The learned potential PET-MAD relaxed 40 starts, which were made by docking it at random sites. It then tried 16 changes to the lowest. Another learned potential relaxed 48 more starts. DFT relaxed 3 of the proposed structures.", "known_errors": ["Against 9 binding energies of H, O and small molecules on Ru, Rh and Ir, derived from measurements, the mean absolute error was 0.33 eV (29% of the mean size) in rev-vdW-DF2, 0.49 (43%) in r²SCAN+rVV10, 0.33 (29%) in optB88-vdW and 0.29 (25%) in RPBE. In rev-vdW-DF2, all of them were too strong. RPBE's error is mostly that of NH₃ and two alkanes, which it binds too weakly or not at all. In rev-vdW-DF2, 7 differences between them of over 0.2 eV (0.61 on average) were 25% off, and 100% had the right sign. So rev-vdW-DF2 missed our pass mark (0.2 eV and 25%, with differences under 50% off and 85% right in sign). Trends between faces are barely tested. No measured case had a halogen, a precursor or a large ligand, or was on Mo or a compound.", "In all 26 whole reactions that were checked against tabulated enthalpies (of metal halides, carbonyls and RuO₄), all four methods put the way from the gaseous precursor to the film too far uphill, by a mean 1.6 to 1.9 eV a molecule (47% to 57% of the mean size). Their spread doesn't show this error, and how it's shared among the steps is unknown.", "A random 75 early fragments were searched again, about three times as hard and from another seed. In rev-vdW-DF2 that found a state over 0.1 eV lower (3% of a mean formation energy) in 6 of them, by at most 0.8 eV. The larger ones among them had had about 50 to 65 starts on PET-MAD, where later ones have 112."], "adsorption_energy_eV": {"reaction": "AlI(g) → AlI*", "rev-vdW-DF2": -2.11, "r²SCAN+rVV10": -2.36, "optB88-vdW": -2.11, "RPBE": -1.58, "range": "0.78 eV, 38% of their mean size (0.25 eV without RPBE)", "signs": "agree"}, "formation_energy_eV": {"reaction": "Al(solid) + HI(g) → AlI* + 0.5 H2(g)", "rev-vdW-DF2": -1.61, "r²SCAN+rVV10": -1.5, "optB88-vdW": -1.79, "RPBE": -1.17, "range": "0.62 eV, 41% of their mean size (0.29 eV without RPBE)", "signs": "agree"}, "desorption": {"about": "Whole, by detailed balance with an ideal gas, assuming that every collision sticks with no barrier, on 15 sites a nm². It may react sooner. The adsorbate's atoms vibrate harmonically on a rigid slab, with imaginary modes and those under 50 cm⁻¹ raised to that, which understates the entropy of what is loosely bound.", "°C": [200, 300, 400], "rev-vdW-DF2_zero_point_change_on_adsorbing_eV": 0.03, "free_energy_of_adsorption_at_10_Pa_eV": {"rev-vdW-DF2": [-0.89, -0.64, -0.4], "r²SCAN+rVV10": [-1.14, -0.9, -0.66], "optB88-vdW": [-0.89, -0.65, -0.41], "RPBE": [-0.36, -0.11, 0.13]}, "log10_rate_constant_per_s": {"rev-vdW-DF2": [-5.6, -1.9, 0.7], "r²SCAN+rVV10": [-8.3, -4.1, -1.2], "optB88-vdW": [-5.7, -1.9, 0.7], "RPBE": [0.0, 2.8, 4.7], "range": [8.3, 6.9, 5.9], "range_without_RPBE": [2.7, 2.2, 1.9]}}, "in_rev-vdW-DF2": {"bonded": "Al to 3 Al and 2 Cu; I to 1 Al", "bonds_to_the_slab_Å": {"Al1–Al(s)": [2.57, 2.58, 2.93], "Al1–Cu(s)": [2.81, 2.81], "I2–Al(s)": [2.81]}, "own_bonds_Å": {"Al1–I2": 2.74}, "bader_charge_e": "not given, as its basins were doubtful", "work_function_eV": {"clean": 4.09, "with_it": 4.33}, "d_band_centre_of_the_bonded_atoms_when_clean_eV": -3.68, "largest_move_of_a_slab_atom_Å": 0.29, "wavenumbers_cm-1": "30 50 83 127 225 272", "poses_and_their_eV_above_it_on_the_structures_mesh": [["Al to 3 Al and 2 Cu; I to 1 Al", 0.0], ["Al to 3 Al and 2 Cu; I to 1 Al", 0.12], ["Al to 3 Al and 1 Cu", 0.16]], "structure_Å": "Al1 0.00 0.00 1.52; I2 2.28 -0.82 2.81; Cu(s) 0.33 0.04 -1.27; Al(s) 2.50 -0.36 0.05; Al(s) -1.12 1.82 0.08; Cu(s) 1.39 1.91 0.01; Al(s) -0.91 -2.02 0.21"}, "run_times": ["a search for a fragment's poses with the learned potential PET-MAD (117 atoms): 221 s on 16 vCPUs (Intel Xeon).", "relaxations with a learned potential, and not DFT (117 atoms): 6 s on one shared H100.", "rev-vdW-DF2 relaxation of a slab, 4 runs (115 to 117 atoms): 105 to 294 s each on 16 vCPUs (AMD EPYC, Intel Xeon).", "rev-vdW-DF2 single point on a slab, with a search for lower electronic states, 3 runs (115 to 117 atoms): 61 to 696 s each on 16 vCPUs (AMD EPYC, Intel Xeon).", "r²SCAN+rVV10 single point on a slab, with a search for lower electronic states, 2 runs (115 to 117 atoms): 171 to 541 s each on 16 vCPUs (AMD EPYC, Intel Xeon).", "optB88-vdW single point on a slab, with a search for lower electronic states, 2 runs (115 to 117 atoms): 266 to 330 s each on 16 vCPUs (Intel Xeon).", "RPBE single point on a slab, with a search for lower electronic states, 2 runs (115 to 117 atoms): 43 to 46 s each on 16 vCPUs (AMD EPYC).", "rev-vdW-DF2 force constants of an adsorbate by finite differences in the DFT code (117 atoms): 188 s on 16 vCPUs (AMD EPYC)."]}